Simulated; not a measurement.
{"series": "Ions by the loss of X from SnClX, in the gas", "what_changes": "the ligand X", "about": "These values are gathered from the members' own records, and the series may have further members that aren't given here. A pair of members is compared in the methods that have both. The methods disagree on it if two put it in opposite orders, each by more than any stated margin, and it's otherwise too close to tell if one is within that margin. Signs are counted likewise. A percentage is null where the mean size is within the margin. Agreement between methods doesn't show that they're right.", "quantities": [{"quantity": "the threshold at 0 K of dissociative attachment, with the electron on what is lost, in eV", "methods_and_checks": ["A threshold is the least energy that an electron has to bring for the parts at rest, with no barrier or resonance calculated, and a negative one means that the step gives out energy. Single points in PySCF, in a triple-zeta basis with diffuse functions (quadruple zeta for CCSD(T)), on ωB97X-D3(BJ) structures, with a shared spin–orbit shift and, unless the value is vertical, zero-point energy. A member may never have been made. Each ion has the lowest form that any start reached. Other isomers weren't searched for, and may lie lower. Thresholds of attachment aren't checked against measurements."], "members": [{"member": "e⁻ + SnHCl → SnCl + H⁻ (X = H)", "ωB97M-V": 1.74, "PBE0-D3(BJ)": 1.84, "r²SCAN-D4": 1.78, "B2GP-PLYP-D3(BJ)": 1.91, "CCSD(T)": 1.8}, {"member": "e⁻ + SnMeCl → SnCl + CH3⁻ (X = Me)", "ωB97M-V": 2.32, "PBE0-D3(BJ)": 2.39, "r²SCAN-D4": 2.31, "B2GP-PLYP-D3(BJ)": 2.37, "CCSD(T)": 2.32}, {"member": "e⁻ + SnEtCl → SnCl + C2H5⁻ (X = Et)", "ωB97M-V": 2.39, "PBE0-D3(BJ)": 2.48, "r²SCAN-D4": 2.38, "B2GP-PLYP-D3(BJ)": 2.49, "CCSD(T)": 2.42}, {"member": "e⁻ + SnFCl → SnCl + F⁻ (X = F)", "ωB97M-V": 1.74, "PBE0-D3(BJ)": 1.74, "r²SCAN-D4": 1.83, "B2GP-PLYP-D3(BJ)": 1.71, "CCSD(T)": 1.77}, {"member": "e⁻ + SnCl2 → SnCl + Cl⁻ (X = Cl)", "ωB97M-V": 0.33, "PBE0-D3(BJ)": 0.4, "r²SCAN-D4": 0.4, "B2GP-PLYP-D3(BJ)": 0.4, "CCSD(T)": 0.37}, {"member": "e⁻ + SnClBr → SnCl + Br⁻ (X = Br)", "ωB97M-V": 0.04, "PBE0-D3(BJ)": 0.13, "r²SCAN-D4": 0.13, "B2GP-PLYP-D3(BJ)": 0.16, "CCSD(T)": 0.07}, {"member": "e⁻ + SnClI → SnCl + I⁻ (X = I)", "ωB97M-V": -0.34, "PBE0-D3(BJ)": -0.21, "r²SCAN-D4": -0.25, "B2GP-PLYP-D3(BJ)": -0.14, "CCSD(T)": -0.29}, {"member": "e⁻ + SnCl(NH2) → SnCl + NH2⁻ (X = NH2, amido)", "ωB97M-V": 2.58, "PBE0-D3(BJ)": 2.63, "r²SCAN-D4": 2.61, "B2GP-PLYP-D3(BJ)": 2.61, "CCSD(T)": 2.56}, {"member": "e⁻ + SnCl(NMe2) → SnCl + NMe2⁻ (X = NMe2, dimethylamido)", "ωB97M-V": 2.26, "PBE0-D3(BJ)": 2.27, "r²SCAN-D4": 2.23, "B2GP-PLYP-D3(BJ)": 2.4, "CCSD(T)": 2.37}, {"member": "e⁻ + SnCl(OH) → SnCl + OH⁻ (X = OH, hydroxo)", "ωB97M-V": 2.27, "PBE0-D3(BJ)": 2.3, "r²SCAN-D4": 2.34, "B2GP-PLYP-D3(BJ)": 2.26, "CCSD(T)": 2.26}, {"member": "e⁻ + SnCl(OMe) → SnCl + OCH3⁻ (X = OMe, methoxo)", "ωB97M-V": 1.92, "PBE0-D3(BJ)": 1.89, "r²SCAN-D4": 1.92, "B2GP-PLYP-D3(BJ)": 2.0, "CCSD(T)": 1.99}, {"member": "e⁻ + SnCl(OEt) → SnCl + OEt⁻ (X = OEt, ethoxo)", "ωB97M-V": 1.83, "PBE0-D3(BJ)": 1.8, "r²SCAN-D4": 1.8, "B2GP-PLYP-D3(BJ)": 1.91, "CCSD(T)": 1.89}], "agreement": {"margin": 0.05, "all methods": {"on_each_member's_sign": {"agree": 11, "disagree": 0, "too_close_to_tell": 1}, "on_each_pair's_order": {"agree": 57, "disagree": 1, "too_close_to_tell": 8}}, "PBE0-D3(BJ) against ωB97M-V": {"on_each_member's_sign": {"agree": 11, "disagree": 0, "too_close_to_tell": 1}, "on_each_pair's_order": {"agree": 61, "disagree": 0, "too_close_to_tell": 5}, "mean_difference": 0.0483, "mean_absolute_difference_as_percent_of_the_mean_size": 3.5, "mean_absolute_difference_in_changes_between_members_as_percent_of_their_mean_size": 5.7}, "r²SCAN-D4 against ωB97M-V": {"on_each_member's_sign": {"agree": 11, "disagree": 0, "too_close_to_tell": 1}, "on_each_pair's_order": {"agree": 60, "disagree": 0, "too_close_to_tell": 6}, "mean_difference": 0.0333, "mean_absolute_difference_as_percent_of_the_mean_size": 2.8, "mean_absolute_difference_in_changes_between_members_as_percent_of_their_mean_size": 5.2}, "B2GP-PLYP-D3(BJ) against ωB97M-V": {"on_each_member's_sign": {"agree": 11, "disagree": 0, "too_close_to_tell": 1}, "on_each_pair's_order": {"agree": 61, "disagree": 0, "too_close_to_tell": 5}, "mean_difference": 0.0833, "mean_absolute_difference_as_percent_of_the_mean_size": 5.5, "mean_absolute_difference_in_changes_between_members_as_percent_of_their_mean_size": 7.5}, "CCSD(T) against ωB97M-V": {"on_each_member's_sign": {"agree": 11, "disagree": 0, "too_close_to_tell": 1}, "on_each_pair's_order": {"agree": 61, "disagree": 0, "too_close_to_tell": 5}, "mean_difference": 0.0375, "mean_absolute_difference_as_percent_of_the_mean_size": 2.6, "mean_absolute_difference_in_changes_between_members_as_percent_of_their_mean_size": 3.9}}}, {"quantity": "the threshold at 0 K of dissociative ionisation, in eV", "methods_and_checks": ["A threshold is the least energy that an electron has to bring for the parts at rest, with no barrier or resonance calculated, and a negative one means that the step gives out energy. Single points in PySCF, in a triple-zeta basis with diffuse functions (quadruple zeta for CCSD(T)), on ωB97X-D3(BJ) structures, with a shared spin–orbit shift and, unless the value is vertical, zero-point energy. A member may never have been made. Each ion has the lowest form that any start reached. Other isomers weren't searched for, and may lie lower. The check that follows covers only the members that are marked as within it. On 16 measured thresholds of dissociative ionisation (of halomethanes, three hydrides and three carbonyls), ωB97M-V is off by a mean of 0.25 eV (2.1%), which passes the limit of 3% that was set beforehand, as do its trends."], "members": [{"member": "e⁻ + SnHCl → SnCl⁺ + H + 2 e⁻ (X = H)", "ωB97M-V": 9.66, "PBE0-D3(BJ)": 9.61, "r²SCAN-D4": 9.7, "B2GP-PLYP-D3(BJ)": 9.55, "CCSD(T)": 9.68}, {"member": "e⁻ + SnMeCl → SnCl⁺ + CH3 + 2 e⁻ (X = Me)", "ωB97M-V": 9.53, "PBE0-D3(BJ)": 9.51, "r²SCAN-D4": 9.42, "B2GP-PLYP-D3(BJ)": 9.45, "CCSD(T)": 9.53}, {"member": "e⁻ + SnEtCl → SnCl⁺ + C2H5 + 2 e⁻ (X = Et)", "ωB97M-V": 9.31, "PBE0-D3(BJ)": 9.28, "r²SCAN-D4": 9.18, "B2GP-PLYP-D3(BJ)": 9.28, "CCSD(T)": 9.36}, {"member": "e⁻ + SnFCl → SnCl⁺ + F + 2 e⁻ (X = F)", "ωB97M-V": 12.23, "PBE0-D3(BJ)": 12.15, "r²SCAN-D4": 12.36, "B2GP-PLYP-D3(BJ)": 12.19, "CCSD(T)": 12.27}, {"member": "e⁻ + SnCl2 → SnCl⁺ + Cl + 2 e⁻ (X = Cl)", "ωB97M-V": 11.07, "PBE0-D3(BJ)": 11.11, "r²SCAN-D4": 11.21, "B2GP-PLYP-D3(BJ)": 11.03, "CCSD(T)": 11.06}, {"member": "e⁻ + SnClBr → SnCl⁺ + Br + 2 e⁻ (X = Br)", "ωB97M-V": 10.43, "PBE0-D3(BJ)": 10.59, "r²SCAN-D4": 10.69, "B2GP-PLYP-D3(BJ)": 10.52, "CCSD(T)": 10.49}, {"member": "e⁻ + SnClI → SnCl⁺ + I + 2 e⁻ (X = I)", "ωB97M-V": 9.74, "PBE0-D3(BJ)": 9.95, "r²SCAN-D4": 10.0, "B2GP-PLYP-D3(BJ)": 9.9, "CCSD(T)": 9.81}, {"member": "e⁻ + SnCl(NH2) → SnCl⁺ + NH2 + 2 e⁻ (X = NH2, amido)", "ωB97M-V": 10.4, "PBE0-D3(BJ)": 10.36, "r²SCAN-D4": 10.39, "B2GP-PLYP-D3(BJ)": 10.38, "CCSD(T)": 10.44}, {"member": "e⁻ + SnCl(NMe2) → SnCl⁺ + NMe2 + 2 e⁻ (X = NMe2, dimethylamido)", "ωB97M-V": 9.88, "PBE0-D3(BJ)": 9.86, "r²SCAN-D4": 9.87, "B2GP-PLYP-D3(BJ)": 9.99, "CCSD(T)": 10.04}, {"member": "e⁻ + SnCl(OH) → SnCl⁺ + OH + 2 e⁻ (X = OH, hydroxo)", "ωB97M-V": 11.13, "PBE0-D3(BJ)": 11.07, "r²SCAN-D4": 11.19, "B2GP-PLYP-D3(BJ)": 11.13, "CCSD(T)": 11.2}, {"member": "e⁻ + SnCl(OMe) → SnCl⁺ + OCH3 + 2 e⁻ (X = OMe, methoxo)", "ωB97M-V": 10.54, "PBE0-D3(BJ)": 10.46, "r²SCAN-D4": 10.54, "B2GP-PLYP-D3(BJ)": 10.63, "CCSD(T)": 10.69}, {"member": "e⁻ + SnCl(OEt) → SnCl⁺ + OEt + 2 e⁻ (X = OEt, ethoxo)", "note": "OEt keeps 1 imaginary mode, of up to 64i cm⁻¹, which pushing the atoms that way didn't remove.", "ωB97M-V": 10.53, "PBE0-D3(BJ)": 10.45, "r²SCAN-D4": 10.53, "B2GP-PLYP-D3(BJ)": 10.65, "CCSD(T)": 10.71}], "agreement": {"margin": 0.05, "all methods": {"on_each_member's_sign": {"agree": 12, "disagree": 0}, "on_each_pair's_order": {"agree": 60, "disagree": 3, "too_close_to_tell": 3}}, "PBE0-D3(BJ) against ωB97M-V": {"on_each_member's_sign": {"agree": 12, "disagree": 0}, "on_each_pair's_order": {"agree": 60, "disagree": 3, "too_close_to_tell": 3}, "mean_difference": -0.00417, "mean_absolute_difference_as_percent_of_the_mean_size": 0.7, "mean_absolute_difference_in_changes_between_members_as_percent_of_their_mean_size": 10.4}, "r²SCAN-D4 against ωB97M-V": {"on_each_member's_sign": {"agree": 12, "disagree": 0}, "on_each_pair's_order": {"agree": 60, "disagree": 3, "too_close_to_tell": 3}, "mean_difference": 0.0525, "mean_absolute_difference_as_percent_of_the_mean_size": 0.9, "mean_absolute_difference_in_changes_between_members_as_percent_of_their_mean_size": 15.4}, "B2GP-PLYP-D3(BJ) against ωB97M-V": {"on_each_member's_sign": {"agree": 12, "disagree": 0}, "on_each_pair's_order": {"agree": 64, "disagree": 0, "too_close_to_tell": 2}, "mean_difference": 0.0208, "mean_absolute_difference_as_percent_of_the_mean_size": 0.7, "mean_absolute_difference_in_changes_between_members_as_percent_of_their_mean_size": 11.0}, "CCSD(T) against ωB97M-V": {"on_each_member's_sign": {"agree": 12, "disagree": 0}, "on_each_pair's_order": {"agree": 64, "disagree": 0, "too_close_to_tell": 2}, "mean_difference": 0.0692, "mean_absolute_difference_as_percent_of_the_mean_size": 0.7, "mean_absolute_difference_in_changes_between_members_as_percent_of_their_mean_size": 7.5}}}, {"quantity": "the threshold at 0 K of dissociative attachment, with the electron on what remains, in eV", "methods_and_checks": ["A threshold is the least energy that an electron has to bring for the parts at rest, with no barrier or resonance calculated, and a negative one means that the step gives out energy. Single points in PySCF, in a triple-zeta basis with diffuse functions (quadruple zeta for CCSD(T)), on ωB97X-D3(BJ) structures, with a shared spin–orbit shift and, unless the value is vertical, zero-point energy. A member may never have been made. Each ion has the lowest form that any start reached. Other isomers weren't searched for, and may lie lower. Thresholds of attachment aren't checked against measurements."], "members": [{"member": "e⁻ + SnHCl → SnCl⁻ + H (X = H)", "ωB97M-V": 1.2, "PBE0-D3(BJ)": 1.04, "r²SCAN-D4": 1.01, "B2GP-PLYP-D3(BJ)": 1.12, "CCSD(T)": 1.15}, {"member": "e⁻ + SnMeCl → SnCl⁻ + CH3 (X = Me)", "ωB97M-V": 1.07, "PBE0-D3(BJ)": 0.94, "r²SCAN-D4": 0.73, "B2GP-PLYP-D3(BJ)": 1.03, "CCSD(T)": 1.01}, {"member": "e⁻ + SnEtCl → SnCl⁻ + C2H5 (X = Et)", "ωB97M-V": 0.85, "PBE0-D3(BJ)": 0.71, "r²SCAN-D4": 0.49, "B2GP-PLYP-D3(BJ)": 0.85, "CCSD(T)": 0.83}, {"member": "e⁻ + SnFCl → SnCl⁻ + F (X = F)", "ωB97M-V": 3.77, "PBE0-D3(BJ)": 3.58, "r²SCAN-D4": 3.67, "B2GP-PLYP-D3(BJ)": 3.76, "CCSD(T)": 3.75}, {"member": "e⁻ + SnCl2 → SnCl⁻ + Cl (X = Cl)", "ωB97M-V": 2.61, "PBE0-D3(BJ)": 2.54, "r²SCAN-D4": 2.52, "B2GP-PLYP-D3(BJ)": 2.6, "CCSD(T)": 2.53}, {"member": "e⁻ + SnClBr → SnCl⁻ + Br (X = Br)", "ωB97M-V": 1.97, "PBE0-D3(BJ)": 2.02, "r²SCAN-D4": 2.01, "B2GP-PLYP-D3(BJ)": 2.09, "CCSD(T)": 1.97}, {"member": "e⁻ + SnClI → SnCl⁻ + I (X = I)", "ωB97M-V": 1.28, "PBE0-D3(BJ)": 1.38, "r²SCAN-D4": 1.31, "B2GP-PLYP-D3(BJ)": 1.47, "CCSD(T)": 1.28}, {"member": "e⁻ + SnCl(NH2) → SnCl⁻ + NH2 (X = NH2, amido)", "ωB97M-V": 1.94, "PBE0-D3(BJ)": 1.79, "r²SCAN-D4": 1.7, "B2GP-PLYP-D3(BJ)": 1.95, "CCSD(T)": 1.91}, {"member": "e⁻ + SnCl(NMe2) → SnCl⁻ + NMe2 (X = NMe2, dimethylamido)", "ωB97M-V": 1.42, "PBE0-D3(BJ)": 1.29, "r²SCAN-D4": 1.18, "B2GP-PLYP-D3(BJ)": 1.57, "CCSD(T)": 1.51}, {"member": "e⁻ + SnCl(OH) → SnCl⁻ + OH (X = OH, hydroxo)", "ωB97M-V": 2.68, "PBE0-D3(BJ)": 2.5, "r²SCAN-D4": 2.51, "B2GP-PLYP-D3(BJ)": 2.7, "CCSD(T)": 2.68}, {"member": "e⁻ + SnCl(OMe) → SnCl⁻ + OCH3 (X = OMe, methoxo)", "ωB97M-V": 2.08, "PBE0-D3(BJ)": 1.89, "r²SCAN-D4": 1.86, "B2GP-PLYP-D3(BJ)": 2.2, "CCSD(T)": 2.17}, {"member": "e⁻ + SnCl(OEt) → SnCl⁻ + OEt (X = OEt, ethoxo)", "note": "OEt keeps 1 imaginary mode, of up to 64i cm⁻¹, which pushing the atoms that way didn't remove.", "ωB97M-V": 2.07, "PBE0-D3(BJ)": 1.88, "r²SCAN-D4": 1.84, "B2GP-PLYP-D3(BJ)": 2.22, "CCSD(T)": 2.18}], "agreement": {"margin": 0.05, "all methods": {"on_each_member's_sign": {"agree": 12, "disagree": 0}, "on_each_pair's_order": {"agree": 60, "disagree": 3, "too_close_to_tell": 3}}, "PBE0-D3(BJ) against ωB97M-V": {"on_each_member's_sign": {"agree": 12, "disagree": 0}, "on_each_pair's_order": {"agree": 60, "disagree": 3, "too_close_to_tell": 3}, "mean_difference": -0.115, "mean_absolute_difference_as_percent_of_the_mean_size": 7.3, "mean_absolute_difference_in_changes_between_members_as_percent_of_their_mean_size": 10.5}, "r²SCAN-D4 against ωB97M-V": {"on_each_member's_sign": {"agree": 12, "disagree": 0}, "on_each_pair's_order": {"agree": 60, "disagree": 3, "too_close_to_tell": 3}, "mean_difference": -0.176, "mean_absolute_difference_as_percent_of_the_mean_size": 9.8, "mean_absolute_difference_in_changes_between_members_as_percent_of_their_mean_size": 15.5}, "B2GP-PLYP-D3(BJ) against ωB97M-V": {"on_each_member's_sign": {"agree": 12, "disagree": 0}, "on_each_pair's_order": {"agree": 64, "disagree": 0, "too_close_to_tell": 2}, "mean_difference": 0.0517, "mean_absolute_difference_as_percent_of_the_mean_size": 3.9, "mean_absolute_difference_in_changes_between_members_as_percent_of_their_mean_size": 10.9}, "CCSD(T) against ωB97M-V": {"on_each_member's_sign": {"agree": 12, "disagree": 0}, "on_each_pair's_order": {"agree": 64, "disagree": 0, "too_close_to_tell": 2}, "mean_difference": 0.0025, "mean_absolute_difference_as_percent_of_the_mean_size": 2.4, "mean_absolute_difference_in_changes_between_members_as_percent_of_their_mean_size": 7.4}}}]}